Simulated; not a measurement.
{"formula": "La2NiRuO6", "space_group": "P2_1/c", "property": "barrier to an ion's migration", "of": {"ion": "La", "charge": 3, "mechanism": "interstitial", "path": "the easiest"}, "method": {"name": "a search for hops in the learned potential PET-OMat, which gave no path to be calculated in r²SCAN+U (U = 2.4 eV on Ni)", "program": "UPET 0.3.1 and ASE 3.30", "known_error": "For insulators' own interstitials we have compared only four barriers with measurements, and plain r²SCAN was 0.2 to 0.4 eV too low for F in three fluorites, and 0.06 for Ag in AgBr; none of those tests was on a magnet."}, "notes": ["Within one search, any second potential only recalculates the energies, with no atom moved, and its figures aren't given here.", "The remaining notes are on the crystal's structure and ground state.", "r²SCAN+U can choose the wrong magnetic order, or give one to a crystal that really has none."], "caution": "The crystal's structure or ground state is in some doubt; see the notes after the results.", "structure": {"cell": {"a": 5.594, "b": 5.587, "c": 9.653, "beta": 125.23}, "sites": [["La", "4e", 0.2595, 0.0514, 0.7511], ["Ni", "2a", 0, 0, 0], ["Ru", "2d", 0.5, 0, 0.5], ["O", "4e", 0.1688, 0.0083, 0.2534], ["O", "4e", 0.2498, 0.6993, 0.0412], ["O", "4e", 0.3441, 0.2113, 0.0482]], "relaxed_in": "r²SCAN+U (U = 2.4 eV on Ni)", "starting_structure": "a measured one from the Crystallography Open Database"}, "values": {"barrier_eV": null}, "ground_state": {"method": "r²SCAN+U", "program": "dft", "energy_above_hull_meV_per_atom": 0, "magnetic_order": "ferrimagnetic"}, "notes_on_the_results": {"notes": ["No barrier is given, since in the learned potential PET-OMat the extra La takes a site of Ni and pushes that atom out, which would then move on in its place.", "The search ran in the learned potential PET-OMat, in a supercell of 80 atoms that repeats every 11.2 Å, with the crystal's lattice held. The interstitial and its saddles were then relaxed again in a cell of 320 atoms (15.8 Å), whose energies are given. The potential has no notion of charge.", "The interstitial can rest in several forms. The lowest turned up only along one of the paths, and is at (0.00, 0.00, 0.00), with 6 O at 2.25 to 2.31 Å and 1 Ni at 2.97 Å (1 atom of Ni has moved 3.0 Å). Form A, which is 0.55 eV higher, is at (0.00, 0.00, 0.00), with 6 O at 2.21 to 2.30 Å and 1 Ni at 2.83 Å (1 atom of Ni has moved 2.7 Å). Form B, which is 1.60 eV higher, is a pair of La atoms 2.73 Å apart that share one La site. Form C, which is 1.85 eV higher, is a pair of La atoms 2.77 Å apart that share one La site.", "Energies are counted from the interstitial's lowest form. The interstitial's lowest hops are one from form A to form B, in which 2 atoms move together, by 2.69 and 1.21 Å, with its saddle at 2.07 eV; one from form C to form C, in which 3 atoms move together, by 1.38, 1.38 and 1.18 Å, at 2.31 eV; one from form A to form C, in which 2 atoms move together, by 2.96 and 1.41 Å, at 2.34 eV; one from form A to form C, in which 2 atoms move together, by 2.72 and 1.41 Å, at 2.35 eV; one from form B to form C, in which 3 atoms move, but not in step, by 3.53, 1.56 and 1.41 Å, at 2.41 eV. Of 34 candidate hops, 28 were followed to a saddle, and 12 of those proved to be several hops in a row.", "As the potential relaxes them, without DFT, the hops that it followed to a saddle cross the crystal along ⟨111⟩ at 2.34 eV, which fails a check and may be far off. That figure doesn't count as a value. Halfway along, and roughly relaxed by the potential in the smaller cell, one hop whose saddle wasn't reached lies at 2.14 eV. The search broke down there, so that is no result. Its band had its highest image at 33.52 eV when given up, which is no result either. Every barrier, place, length and energy here, but the perfect crystal's, comes from structures that the learned potential relaxed and DFT didn't.", "The remaining notes are on the crystal's structure and ground state.", "Against the structure on which the magnetic orders were first compared, the lowest one's relaxation shifts atoms by up to 0.05 Å.", "The crystal has moments on Ru, which has no U, and in our tests on such compounds so narrow a gap in r²SCAN+U was typically a seventh of HSE06's.", "The ground state leaves out spin–orbit coupling, which is strong on Ru, and can change or remove the moments, and with them the order and any gap."]}, "run_times": {"this_property": ["The learned potential PET-OMat, relaxations and nudged elastic bands for an interstitial's hops, then single points of the smaller cell in MACE-MPA-0 (81 atoms, at least 28 paths, minima and saddles relaxed again with 321 atoms): 4.3 h on 16 vCPUs (AMD EPYC)."]}}